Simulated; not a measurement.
{"material": "amorphous Mg₀.₈Sc₀.₂O₀.₉₄N₀.₁ on InAs", "family": "amorphous insulators on silicon, germanium and other cubic channels", "design": {"channel": "InAs", "host": "Mg", "guest": "Sc", "share": 0.2, "nitrogen": 0.1}, "what": "one cell of amorphous Mg₀.₈Sc₀.₂O₀.₉₄N₀.₁", "formula": "Mg48Sc12N6O57", "method": "Quenched from the melt with the learned potential PET-MAD, which also gave the vibrations, and relaxed with its cell in r²SCAN (our DFT code). The gap with vibrations is from one snapshot, so its difference from the gap at rest is noisy. A gap is at Γ. It passes over one filled level for every 20 anions, and up to as many empty ones that are spread over fewer than ten atoms. The optical permittivity is from r²SCAN in VASP.", "check_against_measurements": {"summary": "This method failed its check, against internal photoemission from one group on 12 channels and photoemission from seven groups on silicon. Between channels, a change in the insulator's conduction edge over the channel's valence edge was 0.68 eV off (root mean square), where 0.5 was allowed and predicting no change gives 0.70. A change of insulator was 0.69 eV off for electrons, against 0.64, and 0.87 for holes, against 0.92. Without silica, both were about twice as far off as predicting no change. Against internal photoemission, the conduction edges of insulators other than silica lay 0.5 eV too low on silicon, on average, and 0.5 eV too high on germanium. Barriers for holes were 0.7 eV too high on average, and Al₂O₃'s and HfO₂'s on silicon 0.9 to 2.3 eV too high. Nine of the alloy channels weren't compared, SiGe among them. The channel's gap, which the barrier for electrons subtracts, is unchecked, as are the density, the permittivity and the bonds.", "properties": {}}, "caveats": ["By our own rule, a cell is partly crystallised if its cations' strongest Bragg peak is over half a perfect crystal's. Glassy ones have 0.15 to 0.4 of it, and some lie between.", "The hybrid's gaps of these glasses can miss those of real films by about 2 eV either way. Silica's is 9.9 eV against a measured 8.9 (Afanas'ev and Stesmans, 2000)."], "quench_ps": 14.1, "partly_crystallised": false, "density_g_cm3": 3.069, "optical_permittivity_zz": 3.369, "gap_ev": {"r2scan": 3.124, "hse06": 3.92, "dielectric_dependent_pbe0": 5.024, "dielectric_dependent_pbe0_with_vibrations": 4.731}, "cations": {"Mg": {"anions_around": 4.479, "median_bond_angstrom": 2.039}, "Sc": {"anions_around": 5.667, "median_bond_angstrom": 2.127}}, "largest_force_left_ev_angstrom": 0.038, "structure_from_learned_potential": {"lattice_angstrom": [[11.338, 0.0, 0.0], [0.0, 11.338, 0.0], [0.0, 0.0, 11.338]], "sites_fractional": [["Mg", 0.8221, 0.8706, 0.7115], ["O", 0.7245, 0.7348, 0.6385], ["Sc", 0.9088, 0.4994, 0.4149], ["O", 0.7181, 0.8642, 0.8524], ["Mg", 0.2709, 0.8269, 0.4645], ["Mg", 0.9312, 0.045, 0.5009], ["O", 0.5272, 0.019, 0.0048], ["Mg", 0.564, 0.75, 0.5777], ["Mg", 0.0587, 0.9374, 0.7271], ["Mg", 0.5985, 0.4083, 0.0892], ["Mg", 0.1913, 0.1516, 0.1192], ["O", 0.6642, 0.103, 0.6705], ["O", 0.9692, 0.467, 0.0254], ["O", 0.0689, 0.565, 0.26], ["Sc", 0.632, 0.2653, 0.8104], ["Mg", 0.5029, 0.7098, 0.3555], ["Mg", 0.0399, 0.7855, 0.5351], ["O", 0.0809, 0.9623, 0.5387], ["Mg", 0.0284, 0.3049, 0.0021], ["Mg", 0.2395, 0.35, 0.5019], ["N", 0.6069, 0.8482, 0.4218], ["Mg", 0.2525, 0.8535, 0.1822], ["O", 0.818, 0.557, 0.2727], ["O", 0.0674, 0.1339, 0.0093], ["O", 0.7236, 0.129, 0.9047], ["Sc", 0.7249, 0.659, 0.1569], ["O", 0.4034, 0.8222, 0.5815], ["Mg", 0.35, 0.3375, 0.7299], ["O", 0.8191, 0.9372, 0.552], ["O", 0.1742, 0.2265, 0.3846], ["Sc", 0.3447, 0.6328, 0.6173], ["O", 0.6877, 0.3341, 0.2235], ["O", 0.3307, 0.1673, 0.0193], ["Mg", 0.1329, 0.0052, 0.3516], ["O", 0.3254, 0.4238, 0.8773], ["O", 0.3215, 0.8755, 0.0191], ["O", 0.4882, 0.6102, 0.4974], ["N", 0.1928, 0.6838, 0.516], ["O", 0.7512, 0.173, 0.4198], ["Mg", 0.3335, 0.8621, 0.733], ["Mg", 0.7769, 0.2914, 0.5558], ["O", 0.4711, 0.1411, 0.7968], ["O", 0.5404, 0.3761, 0.4191], ["Mg", 0.6687, 0.9024, 0.256], ["Mg", 0.2877, 0.7105, 0.9559], ["Mg", 0.4366, 0.0911, 0.1446], ["Sc", 0.8523, 0.4132, 0.1528], ["Mg", 0.3315, 0.3394, 0.0281], ["Mg", 0.1083, 0.6872, 0.7721], ["Mg", 0.7584, 0.4543, 0.8865], ["O", 0.2647, 0.4651, 0.6419], ["O", 0.8248, 0.8192, 0.2903], ["Sc", 0.6038, 0.0077, 0.8298], ["O", 0.9495, 0.0453, 0.8088], ["O", 0.4347, 0.4327, 0.1267], ["Mg", 0.2272, 0.6258, 0.3324], ["O", 0.2633, 0.0354, 0.2237], ["O", 0.9325, 0.1997, 0.5869], ["Mg", 0.1192, 0.5386, 0.5718], ["Mg", 0.9732, 0.3529, 0.6965], ["O", 0.9443, 0.3429, 0.3048], ["O", 0.571, 0.5978, 0.2434], ["O", 0.2788, 0.7042, 0.7738], ["O", 0.0834, 0.8527, 0.2635], ["Mg", 0.681, 0.0281, 0.5046], ["Mg", 0.4586, 0.9384, 0.4504], ["O", 0.8862, 0.7219, 0.0771], ["Mg", 0.499, 0.8375, 0.9991], ["Mg", 0.4139, 0.3938, 0.2953], ["N", 0.2229, 0.0079, 0.7696], ["O", 0.6419, 0.8104, 0.1051], ["O", 0.2929, 0.9968, 0.4525], ["Sc", 0.5819, 0.4778, 0.5747], ["Mg", 0.4333, 0.603, 0.13], ["O", 0.4654, 0.6636, 0.9721], ["Mg", 0.9324, 0.9416, 0.2263], ["O", 0.3133, 0.2201, 0.5987], ["Mg", 0.2224, 0.067, 0.5962], ["Mg", 0.1282, 0.3812, 0.2886], ["N", 0.7929, 0.3281, 0.7519], ["Mg", 0.8993, 0.1014, 0.9809], ["Mg", 0.8325, 0.1472, 0.7393], ["Sc", 0.1311, 0.5367, 0.094], ["O", 0.2644, 0.6472, 0.1302], ["Mg", 0.7889, 0.8504, 0.0111], ["O", 0.5899, 0.3959, 0.916], ["Mg", 0.0118, 0.2478, 0.4369], ["Mg", 0.4715, 0.5233, 0.8704], ["O", 0.9699, 0.0806, 0.3325], ["Mg", 0.1642, 0.4635, 0.8209], ["N", 0.9764, 0.7796, 0.7102], ["Mg", 0.3221, 0.1394, 0.3611], ["O", 0.0502, 0.4025, 0.5073], ["O", 0.3459, 0.7733, 0.3163], ["O", 0.4721, 0.8919, 0.824], ["O", 0.0279, 0.5306, 0.7186], ["Mg", 0.6549, 0.7022, 0.8017], ["Sc", 0.4863, 0.1723, 0.6208], ["O", 0.7336, 0.5124, 0.0554], ["Mg", 0.9622, 0.7097, 0.2494], ["O", 0.5184, 0.098, 0.4654], ["O", 0.2703, 0.4559, 0.3625], ["O", 0.0856, 0.3066, 0.8261], ["O", 0.5218, 0.3374, 0.6736], ["Mg", 0.6784, 0.081, 0.0677], ["O", 0.8299, 0.9944, 0.0962], ["O", 0.4269, 0.2239, 0.2606], ["O", 0.6111, 0.0683, 0.2245], ["Mg", 0.666, 0.474, 0.3398], ["O", 0.8016, 0.6095, 0.8336], ["O", 0.1206, 0.619, 0.9312], ["Mg", 0.9348, 0.6199, 0.9481], ["Sc", 0.3576, 0.0314, 0.9065], ["Sc", 0.5932, 0.2137, 0.3344], ["O", 0.5304, 0.5993, 0.7223], ["Mg", 0.7807, 0.79, 0.4594], ["Sc", 0.8715, 0.6284, 0.6665], ["Mg", 0.8492, 0.1949, 0.2625], ["Mg", 0.1078, 0.1335, 0.8434], ["O", 0.1702, 0.3543, 0.1141], ["O", 0.9238, 0.6682, 0.4823], ["N", 0.7578, 0.4677, 0.5109], ["O", 0.8717, 0.2477, 0.0869]]}, "structure_after_r2scan": {"lattice_angstrom": [[11.346, 0.161, -0.011], [0.161, 11.38, -0.003], [-0.011, -0.003, 11.325]], "sites_fractional": [["Mg", 0.818, 0.8716, 0.7108], ["O", 0.7225, 0.7384, 0.6411], ["Sc", 0.9032, 0.5002, 0.4163], ["O", 0.7205, 0.8647, 0.8556], ["Mg", 0.2644, 0.8299, 0.4672], ["Mg", 0.9275, 0.0472, 0.4973], ["O", 0.5279, 0.0166, 0.0051], ["Mg", 0.5625, 0.7454, 0.5771], ["Mg", 0.0569, 0.9399, 0.7275], ["Mg", 0.6022, 0.3992, 0.0877], ["Mg", 0.1953, 0.1561, 0.1216], ["O", 0.6639, 0.0998, 0.6718], ["O", 0.974, 0.4691, 0.0262], ["O", 0.0687, 0.5684, 0.2578], ["Sc", 0.6319, 0.2642, 0.8082], ["Mg", 0.5014, 0.7085, 0.3542], ["Mg", 0.0334, 0.7882, 0.5365], ["O", 0.0793, 0.9622, 0.5397], ["Mg", 0.0325, 0.3063, 0.0016], ["Mg", 0.2368, 0.3508, 0.5025], ["N", 0.6057, 0.8434, 0.421], ["Mg", 0.255, 0.8562, 0.1824], ["O", 0.814, 0.5581, 0.2715], ["O", 0.0717, 0.1355, 0.0117], ["O", 0.7205, 0.1298, 0.907], ["Sc", 0.7204, 0.6532, 0.1507], ["O", 0.4005, 0.8196, 0.5812], ["Mg", 0.3486, 0.3376, 0.7297], ["O", 0.8212, 0.9361, 0.5505], ["O", 0.176, 0.229, 0.3822], ["Sc", 0.3417, 0.633, 0.6144], ["O", 0.6922, 0.3282, 0.2254], ["O", 0.3325, 0.1671, 0.0189], ["Mg", 0.1355, 0.0099, 0.3491], ["O", 0.3258, 0.4248, 0.8775], ["O", 0.324, 0.8747, 0.0187], ["O", 0.4863, 0.6082, 0.4954], ["N", 0.1889, 0.6859, 0.5169], ["O", 0.7495, 0.1695, 0.4231], ["Mg", 0.3365, 0.8602, 0.7349], ["Mg", 0.7774, 0.2906, 0.5546], ["O", 0.469, 0.1385, 0.7968], ["O", 0.5382, 0.3735, 0.4167], ["Mg", 0.6704, 0.9001, 0.2586], ["Mg", 0.2899, 0.7107, 0.9567], ["Mg", 0.4375, 0.0889, 0.1462], ["Sc", 0.8573, 0.4161, 0.1509], ["Mg", 0.3349, 0.3384, 0.0274], ["Mg", 0.1104, 0.6891, 0.7728], ["Mg", 0.7565, 0.4522, 0.8828], ["O", 0.263, 0.4667, 0.6414], ["O", 0.8323, 0.8284, 0.2961], ["Sc", 0.6045, 0.0077, 0.832], ["O", 0.953, 0.0521, 0.8122], ["O", 0.4384, 0.4286, 0.1264], ["Mg", 0.2256, 0.6289, 0.3325], ["O", 0.2688, 0.0363, 0.2241], ["O", 0.9348, 0.1997, 0.5851], ["Mg", 0.1144, 0.5414, 0.57], ["Mg", 0.9726, 0.3522, 0.6952], ["O", 0.9449, 0.3462, 0.3046], ["O", 0.5702, 0.5975, 0.241], ["O", 0.2804, 0.7047, 0.7746], ["O", 0.0865, 0.8577, 0.26], ["Mg", 0.6788, 0.0253, 0.5052], ["Mg", 0.4552, 0.9346, 0.4493], ["O", 0.8848, 0.717, 0.0776], ["Mg", 0.5011, 0.8356, 0.9995], ["Mg", 0.4105, 0.392, 0.2945], ["N", 0.2237, 0.0068, 0.7701], ["O", 0.6445, 0.8114, 0.1063], ["O", 0.29, 0.9986, 0.4546], ["Sc", 0.5796, 0.4739, 0.5733], ["Mg", 0.4346, 0.598, 0.1276], ["O", 0.4695, 0.6616, 0.9722], ["Mg", 0.9344, 0.9484, 0.2288], ["O", 0.3103, 0.2198, 0.5998], ["Mg", 0.2202, 0.0683, 0.5981], ["Mg", 0.1277, 0.3845, 0.289], ["N", 0.7907, 0.3263, 0.7491], ["Mg", 0.902, 0.1049, 0.9827], ["Mg", 0.8339, 0.1474, 0.7372], ["Sc", 0.134, 0.5377, 0.0939], ["O", 0.2665, 0.6462, 0.1298], ["Mg", 0.7919, 0.8505, 0.0138], ["O", 0.5892, 0.3941, 0.9145], ["Mg", 0.0139, 0.2482, 0.4353], ["Mg", 0.4719, 0.523, 0.867], ["O", 0.9713, 0.0873, 0.3317], ["Mg", 0.1627, 0.4635, 0.8205], ["N", 0.9749, 0.7824, 0.7142], ["Mg", 0.3255, 0.1391, 0.3644], ["O", 0.048, 0.4033, 0.5087], ["O", 0.3434, 0.7754, 0.3197], ["O", 0.4768, 0.8894, 0.8236], ["O", 0.0266, 0.5325, 0.7199], ["Mg", 0.6523, 0.7042, 0.8027], ["Sc", 0.4838, 0.1692, 0.6221], ["O", 0.7318, 0.5063, 0.0533], ["Mg", 0.9616, 0.7142, 0.2445], ["O", 0.5139, 0.0951, 0.4647], ["O", 0.2679, 0.4573, 0.3635], ["O", 0.0874, 0.3074, 0.8256], ["O", 0.5191, 0.3338, 0.6715], ["Mg", 0.6777, 0.0772, 0.068], ["O", 0.8334, 0.9953, 0.0945], ["O", 0.4259, 0.2228, 0.2606], ["O", 0.6119, 0.066, 0.225], ["Mg", 0.6629, 0.4709, 0.3376], ["O", 0.7999, 0.6076, 0.8354], ["O", 0.1224, 0.6186, 0.9307], ["Mg", 0.9363, 0.6193, 0.9455], ["Sc", 0.358, 0.0304, 0.9068], ["Sc", 0.5923, 0.2118, 0.335], ["O", 0.5335, 0.5975, 0.7204], ["Mg", 0.7798, 0.7897, 0.4604], ["Sc", 0.8727, 0.6329, 0.6713], ["Mg", 0.8456, 0.203, 0.2624], ["Mg", 0.1093, 0.1336, 0.8455], ["O", 0.1739, 0.3551, 0.1149], ["O", 0.9218, 0.6649, 0.4892], ["N", 0.7531, 0.4644, 0.5064], ["O", 0.8763, 0.2528, 0.0844]]}, "run_times": ["r²SCAN and HSE06 on the channel's crystal in our DFT code (8 atoms): 52 s on 16 vCPUs (AMD EPYC).", "melt, quench and vibrations of the glass with PET-MAD, 6 runs (123 atoms): 1,158 to 2,441 s each on 4 vCPUs (AMD EPYC, Intel Xeon).", "r²SCAN relaxation of the glass in our DFT code, 6 runs (123 atoms): 142 to 513 s each on 16 vCPUs (Intel Xeon).", "levels of the glass in our DFT code, once with HSE06 and twice with dielectric-dependent PBE0, 6 runs (123 atoms): 346 to 583 s each on 16 vCPUs (AMD EPYC).", "melt and quench of the insulator on the channel with PET-MAD, 10 runs (294 atoms): 1,305 to 1,691 s each on 16 vCPUs (AMD EPYC).", "r²SCAN relaxation of the stack in our DFT code, 10 runs (294 atoms): 395 to 929 s each on 16 vCPUs (AMD EPYC, Intel Xeon)."]}